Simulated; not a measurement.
{"property": "segregation of a dopant, solute or vacancy to a planar fault", "host": "Ir", "host_structure": "fcc", "fault": "intrinsic stacking fault on (1 1 1)", "guest": "S on a site of Ir", "series": ["Guests on sites of Ir at the intrinsic stacking fault on (1 1 1) in fcc Ir"], "definition": "A segregation energy is that of the cell with the guest at a site, less that with it at the reference, 12.2 Å from the fault's middle. A negative one means that the fault binds the guest.", "method": "r²SCAN, with plane waves and PAW, in a fixed periodic cell of 132 sites, in which the faults lie 24 Å apart and the guest 9.4 Å from its images. The learned potential PET-MAD, which knows no charge, relaxed 15 starts, with the guest or its neighbours pushed off each site. r²SCAN relaxed every atom, from each ideal site and from a form off it, keeping each start's symmetry. The plane waves faded out smoothly about a cutoff of 570 eV, with Gaussian smearing of 0.2 eV, and energies are taken to zero width. It was relaxed on 4×4×1 k-points, and its energy is on 7×7×2. The DFT code's search for lower electronic states ran on each final structure, on the coarser mesh, and included magnetic ones. PBEsol and RPBE repeated the main sites as single points on r²SCAN's structures, at 330 and 330 eV. The structures were scaled by 0.996 for PBEsol and 1.011 for RPBE, which brings the pure host to that functional's own volume. There is no spin–orbit coupling, and no vibration or temperature. Neighbours are listed out to 3.32 Å, or to 1.22 times the nearest one's distance if that is more.", "known_errors": "No segregation energy has been checked directly. The changes that they imply in an intrinsic fault's energy missed their check against four measured alloys of Cu and Ag, with 5 to 10% of solute: all fell, as measured, but the median error was 75% (8 mJ/m²), and the three of Cu fell too far. Wider or longer cells, or denser k-meshes, moved the energies of ten substitutional solutes in nonmagnetic elemental metals by 0.005 eV (5%) on average, and at most by 0.02. Larger cells weren't tried in compounds. A search with three times the starts and no symmetry changed one of 13 cases drawn at random, none of them an interstitial, by over 0.01 eV. That was Ni in TiN, by 0.06, which can leave its site in several directions. A metal's expansion is an estimate, corrected by the finer mesh's stress and a guessed stiffness, and can differ by 0.05 Å from its relaxed structure's.", "doubts": ["Some of these results are doubtful; see the notes after them."], "segregation_energy_on_the_site_nearest_the_fault's_middle_eV": {"r2SCAN": -0.383, "PBEsol": -0.347, "RPBE": -0.332}, "agreement": "The methods agree on the sign. They span 0.051, or 14% of their mean size.", "sites": [{"height_ang": -1.12, "segregation_energy_eV": {"r2SCAN": -0.383, "PBEsol": -0.347, "RPBE": -0.332}, "r2SCAN": {"without_the_guest": {"stacking": "hexagonal", "neighbours_ang": "9 Ir at 2.718, 3 Ir at 2.741", "bader_charge_e": -0.02}, "neighbours_ang": "4 Ir at 2.344, 1 Ir at 2.826, 2 Ir at 2.833, 2 Ir at 2.959, 2 Ir at 3.207, 1 Ir at 3.249, 1 Ir at 3.311", "move_off_the_site_ang": 0.61, "bader_charge_e": -0.19, "segregation_on_the_coarser_mesh_eV": -0.374}}, {"height_ang": -3.34, "segregation_energy_eV": {"r2SCAN": -0.168, "PBEsol": -0.149, "RPBE": -0.145}, "r2SCAN": {"without_the_guest": {"stacking": "cubic", "neighbours_ang": "6 Ir at 2.715, 6 Ir at 2.719", "bader_charge_e": 0.02}, "neighbours_ang": "2 Ir at 2.315, 2 Ir at 2.365, 1 Ir at 2.766, 2 Ir at 2.820, 1 Ir at 2.896, 2 Ir at 3.168, 2 Ir at 3.232, 1 Ir at 3.243", "move_off_the_site_ang": 0.64, "bader_charge_e": -0.17, "segregation_on_the_coarser_mesh_eV": -0.123}}, {"height_ang": -5.55, "segregation_energy_eV": {"r2SCAN": 0.016}, "r2SCAN": {"without_the_guest": {"stacking": "cubic", "neighbours_ang": "3 Ir at 2.713, 9 Ir at 2.720", "bader_charge_e": 0.0}, "neighbours_ang": "2 Ir at 2.342, 2 Ir at 2.350, 1 Ir at 2.807, 2 Ir at 2.820, 1 Ir at 2.853, 2 Ir at 3.180, 2 Ir at 3.203, 1 Ir at 3.263", "move_off_the_site_ang": 0.61, "bader_charge_e": -0.19, "segregation_on_the_coarser_mesh_eV": 0.041}}, {"height_ang": -10.0, "segregation_energy_eV": {"r2SCAN": 0.002}, "r2SCAN": {"without_the_guest": {"stacking": "cubic", "neighbours_ang": "12 Ir at 2.719", "bader_charge_e": 0.0}, "neighbours_ang": "2 Ir at 2.342, 2 Ir at 2.354, 2 Ir at 2.818, 2 Ir at 2.829, 2 Ir at 3.188, 2 Ir at 3.195, 1 Ir at 3.264", "move_off_the_site_ang": 0.61, "bader_charge_e": -0.19, "segregation_on_the_coarser_mesh_eV": -0.001}}, {"height_ang": -12.22, "role": "the reference", "stands_at_eV": 0.0, "r2SCAN": {"without_the_guest": {"stacking": "cubic", "neighbours_ang": "12 Ir at 2.719", "bader_charge_e": 0.0}, "neighbours_ang": "2 Ir at 2.343, 2 Ir at 2.353, 2 Ir at 2.817, 1 Ir at 2.825, 1 Ir at 2.832, 2 Ir at 3.186, 2 Ir at 3.194, 1 Ir at 3.265", "move_off_the_site_ang": 0.61, "bader_charge_e": -0.19}}], "change_in_the_fault's_energy_for_each_percent_of_those_sites_mJ_per_m2": {"about": "It's an estimate for dilute guests spread at random, with no segregation. One part sums the energies on the 6 atomic planes of Ir nearest the fault, and is uncertain by about 0.8, from the reference alone. The other is from the clean fault's energies in the DFT code under biaxial strains of ±2%, as each per cent changes the lattice by +0.056%, taken as alike along all axes.", "r2SCAN": -27.7, "its_parts": {"from_the_sites": -26.8, "from_the_lattice": -0.9}}, "relaxation_volume_at_the_reference_from_the_cell's_pressure_r2SCAN_ang3": 2.4, "clean_fault_r2SCAN": {"energy_mJ_per_m2": 437, "expansion_along_the_normal_ang": 0.01, "volume_for_each_site_ang3": 14.22}, "perfect_crystal_r2SCAN": {"space_group": "Fm-3m (225)", "unstrained_cell_to_which_the_indices_refer": {"a_ang": 3.845, "b_ang": 3.845, "c_ang": 3.845, "alpha": 90.0, "beta": 90.0, "gamma": 90.0}, "bulk_modulus_at_fixed_shape_and_sites_GPa": 377}, "structures_r2SCAN": {"about": "The atoms are those nearest the guest, in Å from it, with z along the fault's normal.", "cell_ang": [[8.157, -4.709, 0.0], [0.0, 9.419, 0.0], [0.0, 0.0, 24.431]], "at_a_height_of_-1.12_ang": ["S 0.000 0.000 0.000", "Ir 2.298 0.284 0.362", "Ir 0.903 -2.132 0.362", "Ir 0.919 1.059 -1.879", "Ir -0.458 -1.326 -1.879", "Ir -1.836 1.060 -1.869", "Ir 0.916 2.656 0.364", "Ir -1.842 -2.121 0.364", "Ir 0.927 1.052 2.606", "Ir -0.448 -1.329 2.606", "Ir -3.178 0.248 0.352", "Ir -1.804 2.628 0.352", "Ir 2.295 -1.325 -1.879", "Ir -1.805 1.042 2.572", "Ir 2.262 -1.306 2.599", "Ir -3.154 -1.299 -1.851", "Ir -0.452 3.381 -1.851", "Ir 0.925 -0.534 -4.099", "Ir 3.650 1.044 -1.884", "Ir 0.921 -3.682 -1.884", "Ir 3.661 -2.113 0.350", "Ir -3.141 -1.300 2.580", "Ir -0.445 3.370 2.580", "Ir 3.650 2.590 0.347", "Ir -0.418 -4.455 0.347", "Ir -1.793 -0.538 -4.083", "Ir -0.431 1.822 -4.083", "Ir 2.280 3.392 -1.873", "Ir -1.797 -3.670 -1.873", "Ir 3.641 1.033 2.601"], "at_the_reference": ["S 0.000 0.000 0.000", "Ir -0.929 -2.120 0.365", "Ir -2.300 0.256 0.365", "Ir 0.443 -1.333 -1.888", "Ir -0.933 1.050 -1.888", "Ir 1.824 -2.114 0.376", "Ir -0.919 2.636 0.376", "Ir 1.826 1.054 -1.881", "Ir -0.921 -0.532 2.624", "Ir 1.793 2.609 0.360", "Ir 3.156 0.248 0.360", "Ir 1.800 -0.530 2.585", "Ir 0.441 1.824 2.585", "Ir -2.309 -1.333 -1.885", "Ir 3.147 -1.308 -1.847", "Ir 0.441 3.379 -1.847", "Ir 0.445 -2.869 2.575", "Ir -2.262 1.819 2.575", "Ir -0.932 -3.690 -1.880", "Ir -3.661 1.038 -1.880", "Ir -0.935 -0.540 -4.108", "Ir -3.667 -2.117 0.352", "Ir 3.130 1.807 2.562", "Ir 0.408 -4.459 0.357", "Ir -3.658 2.583 0.357", "Ir -3.646 -0.536 2.573", "Ir -2.287 -2.890 2.573", "Ir 1.786 -0.543 -4.089", "Ir 1.786 -3.676 -1.871", "Ir -2.290 3.385 -1.871"]}, "notes_on_the_results": {"doubts": ["The guest lies 0.61 Å off its site at the reference, and not every direction was tried at each site. "]}, "run_times": ["r²SCAN relaxation of the perfect crystal, in the DFT code (1 atoms): 14 s on 8 vCPUs (AMD EPYC).", "r²SCAN relaxation of a fault, with single points of it and of the perfect crystal, in the DFT code, in which at least one calculation stopped for want of memory (11 atoms): 489 s on 16 vCPUs (AMD EPYC).", "a search of a guest's sites and forms on the learned potential PET-MAD (132 atoms): 73 s on 16 vCPUs (AMD EPYC).", "r²SCAN runs of the wide cell without a guest, in the DFT code, 2 runs (132 atoms): 214 to 470 s each on 16 vCPUs (AMD EPYC).", "r²SCAN relaxation and single point of a guest at one site, in the DFT code, 10 runs (132 atoms): 1,769 to 5,383 s each on 16 vCPUs (AMD EPYC, Intel Xeon).", "PBEsol search for the perfect crystal's volume, in the DFT code (1 atoms): 5 s on 8 vCPUs (AMD EPYC).", "PBEsol single points on r²SCAN's structures, in the DFT code, 3 runs (132 atoms): 558 to 1,164 s each on 16 vCPUs (AMD EPYC).", "RPBE search for the perfect crystal's volume, in the DFT code (1 atoms): 4 s on 8 vCPUs (AMD EPYC).", "RPBE single points on r²SCAN's structures, in the DFT code, 3 runs (132 atoms): 726 to 1,130 s each on 16 vCPUs (AMD EPYC)."]}